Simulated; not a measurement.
{"formula": "FeSbO2", "space_group": "R-3m", "property": "phonon spectrum", "method": {"name": "harmonic phonons by finite displacements in r²SCAN+U", "program": "The DFT code for the forces and phonopy 4.13 for the interpolation, with our own scripts for the force constants and sums", "known_error": "Our tests against measurement had no spectrum whose electrons changed their state."}, "notes": ["Wavevectors q are in the reciprocal axes of the conventional cell.", "The values leave out spin–orbit coupling.", "The remaining notes are on the crystal's structure and ground state.", "A non-collinear magnetic order, of which none was calculated, may be lower.", "r²SCAN+U can choose the wrong magnetic order, or give one to a crystal that really has none."], "caution": "Some of these results are doubtful; see the notes after them.", "structure": {"cell": {"a": 3.149, "c": 19.231}, "sites": [["Fe", "3a", 0, 0, 0], ["Sb", "3b", 0, 0, 0.5], ["O", "6c", 0, 0, 0.3866]], "relaxed_in": "r²SCAN+U (U = 2.5 eV on Fe)", "starting_structure": "a calculated one from the Alexandria database"}, "values": {"has_imaginary_modes": null, "highest_frequency_cm-1": null, "mean_frequency_cm-1": null, "zero_point_energy_meV_per_atom": null, "vibrational_entropy_J_per_K_mol_atoms": null, "isochoric_heat_capacity_J_per_K_mol_atoms": null}, "ground_state": {"method": "r²SCAN+U", "program": "dft", "energy_above_hull_meV_per_atom": 191, "magnetic_order": "antiferromagnetic"}, "notes_on_the_results": {"notes": ["Those differ slightly, which adds to the error of any difference between the runs, and can by itself fail a check.", "The spectrum isn't settled, since shifts of the atoms by about 0.003 Å changed the energy or the moments by more than harmonic forces allow.", "So the following numbers, which the forces give all the same, don't count as values. They may be far off, and show neither that the crystal is stable nor that it would distort. They were found by frozen waves at 8 distinct wavevectors, interpolated by phonopy from a superlattice that is at least 12 Å across. The lowest mode is 1227i cm⁻¹ at q = (1/4, 1/4, 0).", "At Γ the optical modes are at 71 (×2), 191, 236 (×2), 294 (×2), 311 and 504 cm⁻¹. The whole spectrum's top is 832 cm⁻¹.", "On the zone's boundary, where a wave doubles the cell, the lowest mode at each point is 1049i cm⁻¹ at q = (0, 1/2, 1), 147i cm⁻¹ at q = (0, 0, 3/2) and 42 cm⁻¹ at q = (1/2, 0, 1/2).", "With every imaginary mode, which is 19.4% of all, taken as a real one of the same size, the sums over the zone give a mean frequency of 321 cm⁻¹, a zero-point energy of 59.6 meV per atom, and at 298 K an entropy of 23.7 and a heat capacity of 20.0 J/(K·mol of atoms).", "The remaining notes are on the crystal's structure and ground state.", "The crystal comes out as a metal with its U, which suits insulators: a U favours moments, and an order of charges or orbitals that would open a gap can be missed."]}, "run_times": {"this_property": ["r²SCAN+U single point, 10 runs (spin-polarised): from 12 s (8 atoms, 1,568 k-points) to 7.4 min (32 atoms, 392 k-points) on 16 vCPUs (AMD EPYC), summing to 17 min.", "r²SCAN+U single point, 3 runs (32 atoms, 392 k-points, spin-polarised): 6.3 to 14 min each on 32 vCPUs (AMD EPYC), summing to 28 min.", "r²SCAN+U single point, 10 runs (16 atoms, 784 k-points, spin-polarised): 5.3 to 7.4 min each on 16 vCPUs (AMD EPYC), summing to 60 min.", "r²SCAN+U single point, 11 runs (32 atoms, 392 k-points, spin-polarised): 15 to 83 min each on 32 vCPUs, summing to 5.5 h.", "r²SCAN+U single point, with its SCF unconverged, 5 runs (32 atoms, 392 k-points, spin-polarised): 24 to 50 min each on 32 vCPUs (AMD EPYC), summing to 2.6 h.", "phonopy, phonon spectrum and thermal properties from given force constants (4 atoms): 3 s on 4 vCPUs (AMD EPYC).", "Together these used 295 vCPU-hours."]}}